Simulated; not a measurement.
{"formula": "K3Mn4F12", "space_group": "Im-3m", "property": "magnetic ground state among collinear orders", "method": {"name": "r²SCAN+U (U = 1.7 eV on Mn)", "program": "dft", "known_error": "On oxides and halides with a U in our tests, it told rightly whether a magnet has a net moment or is an antiferromagnet in 158 of 184, missed measured ordered moments by 0.3 μB on average, and gave an order to 10 of 11 that really have none. Its competing phases and elements may have used any of our builds. Put on one zero, their energies agreed within 0.13 meV per atom in nine of ten, but about one magnetic run in fifty ended in another state."}, "notes": ["The moments are spins alone, and a site's is that within a sphere whose radius is about 0.4 of its atom's shortest bond.", "The polarisation is averaged over about 0.1 eV."], "caution": "Some of these results are doubtful; see the notes after them.", "structure": {"cell": {"a": 8.222}, "sites": [["K", "6b", 0, 0.5, 0.5], ["Mn", "8c", 0.25, 0.25, 0.25], ["F", "24h", 0, 0.2574, 0.2574]], "relaxed_in": "r²SCAN+U (U = 1.7 eV on Mn)", "starting_structure": "a calculated one from the Alexandria database"}, "values": {"magnetic_order": "ferromagnetic", "kind_of_order_is_decided_in_this_method": true, "net_moment_μB_per_formula_unit": 19.0, "magnetisation_T": 0.8, "site_moments_μB": {"Mn": 4.08, "F": 0.04}, "spin_polarisation_at_fermi_level_percent": 100, "whole_band_gap_of_the_insulating_spin_eV": 7.7, "list_of_orders": [{"order": "parallel spins", "energy_meV_per_magnetic_atom": 0}, {"order": "spins opposed in 1/6 of the Mn–Mn pairs at 4.11 Å and 1/3 at 5.81 Å", "energy_meV_per_magnetic_atom": 16.0}, {"order": "spins opposed in 1/3 of the Mn–Mn pairs at 4.11 Å and 2/3 at 5.81 Å", "energy_meV_per_magnetic_atom": 32}, {"order": "spins opposed in 1/3 of the Mn–Mn pairs at 4.11 Å and half at 5.81 Å", "energy_meV_per_magnetic_atom": 32}, {"order": "spins opposed in all of the Mn–Mn pairs at 4.11 Å and none at 5.81 Å", "energy_meV_per_magnetic_atom": 197}]}, "ground_state": {"method": "r²SCAN+U", "program": "dft", "energy_above_hull_meV_per_atom": 0}, "notes_on_the_results": {"notes": ["By their coarse meshes of k-points, the list's energies can be several meV off.", "The pairs that F bridges at over 140° are Mn–F–Mn at 4.11 Å (175°).", "This is the lowest state found from six collinear starts. The list's distances and energies, per Mn, are from rougher runs with fewer k-points, on the structure relaxed from parallel spins. With the two compared states relaxed and with the full k-points, the best other state of short period (spins opposed in 1/3 of the pairs at 4.11 Å and 2/3 at 5.81 Å) lies 14.2 meV per Mn higher. An order that turns over less often, as with two layers up and two down, or unevenly, as with one spin in four, lies closer to parallel spins, at +13.5 meV per Mn with the full k-points, but isn't counted as the best other state. The list leaves out further states, from +57 up.", "The best other state, which lay at +32 meV per Mn in the rougher runs, has relaxed into a structure that differs from the ground state's by a strain of up to 1.8% and shifts of up to 0.04 Å. A start with parallel spins that is relaxed from there reaches no clearly lower form.", "The electrons with a U may settle in several states, and this is the lowest that a search found in this cell.", "It is a half-metal, with its gap in the minority spin.", "The crystal comes out as a metal with its U, which suits insulators: a U favours moments, and an order of charges or orbitals that would open a gap can be missed."]}}